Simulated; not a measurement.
{"material": "amorphous SiO₂/largely crystalline HfO₂ with an oxide layer of 50% Ga and 50% Tc", "family": "dipole layers between amorphous silica and largely crystalline hafnia", "design": {"dopant": "Ga", "codopant": "Tc", "share": 50}, "added_cations_1e14_per_cm2": {"Ga": 3.63, "Tc": 3.63}, "method": "Learned potentials made this structure. NEP89 quenched the two films, and PET-MAD relaxed them, and then, with every mass set to 25 u, melted the middle of the stack at 5000 K, held it at 3200 K for 4.5 ps, cooled it to 1400 K in 9 ps and then to 100 K, and relaxed it. r²SCAN at 500 eV (PAW, Γ point, dipole correction) then relaxed it for up to 12 steps, towards 0.12 eV/Å. Atoms tagged 0 stayed where the potentials put them, and those tagged 2 moved as one body. The undoped stacks' and crystalline oxides' values were calculated beforehand in the DFT code, with the same PAW files. A threshold shift is the vacuum step of a blank, which is the same stack with a layer of HfO₂, less this stack's. In trials with Tc alone, no chain of bonds joined the silica to the hafnia in 8 of 11 cells. The shift of such a cell is that of two separate faces with the oxide between them, and not of a bonded gate stack.", "check_against_measurements": "This method missed its check: for six elements, differences between mean shifts were 0.32 V off, where 0.25 was allowed and predicting no change gives 0.44. That supports a large change's direction, and not its size. The other quantities are unchecked. No measured shift was compared for Ga. No measured shift was compared for Tc.", "limits": "There is no silicon channel, gate metal or fixed charge, and the layer was put at the interface by hand. The potentials have no explicit long-range electrostatics. PET-MAD's energies favour large dipoles more than r²SCAN's do, so it probably exaggerates differences between layers. The slab's free faces can set its gap. The melt's height is fixed by an assumed volume for each oxide, which the added thickness mostly repeats.", "note": "This is one small glass. Its step scatters from glass to glass by 0.6 to 1.2 V, depending on the layer, so only the mean of many is a prediction. A state's shares are as the DFT code divides it among the atoms, and another division would give other shares.", "zero_of_the_shifts": "The blank only adds HfO₂ to HfO₂, which should shift nothing, yet its vacuum step lies 0.26 ± 0.05 V from that of the stack with no layer, for an unknown cause. So the zero of these shifts is unsure by about that much, and those from the blank were mostly more negative than the measured ones. This layer's mean shift is negative from the blank and positive from the stack with no layer, so the calculation doesn't show which way it moves a threshold.", "threshold_shift_of_all_cells_V": {"mean": -0.066, "standard_error": 0.079, "cells": 108, "mean_from_the_stack_with_no_layer": 0.228}, "r2SCAN": {"vacuum_step_hafnia_less_silica_eV": -1.958, "slab_gap_eV": 0.501, "highest_filled_state_shares": {"Si": 0.01, "O": 0.96, "Hf": 0.0, "Tc": 0.0, "Ga": 0.03}, "lowest_empty_state_shares": {"Si": 0.0, "O": 0.48, "Hf": 0.03, "Tc": 0.49, "Ga": 0.0}, "threshold_shift_V": 0.43, "largest_force_left_eV_per_angstrom": 0.271, "dopants": {"Ga": {"effective_coordination_number": 3.71, "oxygen_bond_angstrom": 1.843, "share_of_its_oxygens_on_Si": 0.64, "share_of_its_oxygens_on_Hf": 0.18}, "Tc": {"effective_coordination_number": 3.85, "oxygen_bond_angstrom": 1.716, "share_of_its_oxygens_on_Si": 0.06, "share_of_its_oxygens_on_Hf": 0.44}}, "Si_O_Si_bridges": 43, "oxygens_on_one_Si": 10, "O_O_bonds": 0}, "structure_from_the_learned_potentials": {"cell_angstrom": [10.5, 10.5, 31.0], "elements": "Si O O O O O O O O O Si O Si O O Si Si Si O O O O Si O O O O O Si O O Si O O O Si Si O O O O O O O O Si O Si O O Si Si Si O Si Si Si Si O O Si O O Si O O O Si O O Si O O O Hf Hf Hf O O Hf Hf O O O O Hf O O O Hf O O Hf O O O Hf O O Hf Hf Hf O Hf O O O O Hf O Hf O O O Hf Hf O O O O Hf O Hf O Hf O O O O Hf O O O O O O O Hf O O O O Hf Hf O O O Tc O O O O O O O O O O O Tc O Tc O Ga O O O Ga Ga O Ga Tc", "tags": "1011111110001011000010010010010011111100010010001011111110001100110001112112111111112222111212121212212112212222211121222121221212221121112112221111111111111111111111111111", "positions_angstrom": [[5.805, 5.216, 12.421], [1.604, 3.578, 8.88], [8.813, 1.7, 10.028], [10.317, 3.604, 10.755], [7.368, 5.563, 12.237], [8.095, 9.766, 10.179], [7.172, 0.105, 12.748], [5.232, 4.947, 10.936], [5.59, 9.53, 10.877], [5.848, 6.997, 9.243], [1.526, 3.075, 7.347], [8.261, 9.441, 5.616], [9.456, 2.372, 11.365], [1.726, 1.472, 7.282], [9.694, 6.482, 12.335], [2.112, 6.814, 11.054], [8.939, 3.014, 6.262], [4.393, 4.19, 7.289], [9.164, 0.213, 7.739], [5.529, 4.785, 6.231], [4.004, 1.131, 10.437], [5.599, 0.946, 6.445], [9.341, 0.075, 6.121], [0.072, 9.335, 13.002], [7.541, 5.536, 7.8], [2.897, 3.779, 6.684], [4.287, 1.918, 12.796], [0.413, 10.182, 5.86], [8.28, 0.438, 9.06], [2.031, 7.304, 12.566], [4.138, 5.215, 8.522], [7.196, 8.347, 6.248], [1.73, 5.295, 10.805], [7.535, 8.142, 12.091], [0.553, 10.176, 10.46], [0.659, 10.474, 12.075], [1.514, 9.147, 9.68], [5.576, 4.069, 13.494], [1.435, 9.415, 8.1], [3.192, 10.084, 6.211], [8.231, 4.339, 5.559], [10.224, 1.272, 12.244], [5.116, 2.912, 7.985], [6.744, 0.899, 8.774], [8.366, 6.718, 10.013], [7.1, 5.345, 6.241], [7.702, 2.66, 7.286], [7.386, 6.855, 8.744], [2.994, 9.312, 10.288], [7.171, 6.848, 5.56], [1.381, 3.812, 10.443], [4.701, 5.997, 9.802], [3.153, 1.561, 11.741], [8.841, 3.205, 12.678], [4.355, 10.117, 10.032], [8.253, 6.786, 11.63], [7.102, 9.605, 11.494], [1.708, 10.411, 6.843], [7.702, 8.119, 7.778], [9.097, 1.572, 5.47], [4.647, 2.839, 14.052], [3.299, 3.437, 14.689], [4.488, 10.1, 8.44], [6.295, 1.896, 7.583], [1.118, 7.631, 10.037], [2.197, 0.42, 12.377], [5.653, 8.899, 6.266], [4.717, 10.113, 6.831], [10.487, 3.394, 6.773], [2.272, 2.817, 11.308], [1.684, 3.759, 14.741], [3.635, 6.92, 10.512], [4.584, 5.977, 25.529], [6.269, 5.927, 21.757], [4.961, 9.408, 20.188], [6.023, 9.48, 24.003], [2.137, 4.18, 21.378], [6.647, 8.322, 19.526], [3.96, 1.608, 17.04], [7.523, 0.796, 21.356], [2.221, 7.948, 21.502], [8.852, 0.714, 19.518], [6.154, 2.394, 21.853], [4.066, 7.422, 20.682], [2.143, 5.979, 25.478], [0.773, 2.479, 23.998], [9.835, 9.478, 25.529], [4.908, 0.73, 23.712], [1.387, 6.077, 21.811], [10.162, 2.367, 20.132], [6.137, 9.407, 21.878], [10.157, 7.729, 23.715], [10.177, 9.573, 20.112], [4.91, 7.728, 23.716], [6.289, 0.37, 19.712], [10.159, 4.23, 23.713], [7.596, 9.877, 18.337], [2.143, 2.479, 25.471], [3.8, 4.987, 20.505], [8.689, 4.227, 25.106], [6.026, 2.478, 24.008], [6.837, 0.42, 14.756], [9.835, 5.978, 25.529], [7.463, 7.645, 21.32], [7.212, 4.133, 19.664], [4.909, 4.227, 23.715], [2.184, 0.726, 23.516], [9.258, 8.856, 18.53], [0.774, 5.979, 24.003], [2.143, 9.482, 25.476], [3.437, 4.226, 25.104], [7.394, 2.481, 25.485], [7.437, 4.224, 23.522], [2.34, 6.038, 18.545], [5.613, 4.109, 20.999], [0.043, 6.197, 19.456], [7.436, 0.734, 23.522], [0.989, 2.458, 21.855], [7.436, 7.728, 23.521], [4.584, 9.478, 25.527], [3.437, 0.727, 25.101], [8.64, 9.451, 21.408], [6.023, 5.977, 24.005], [5.037, 3.106, 19.078], [3.438, 7.727, 25.105], [7.393, 9.482, 25.476], [2.278, 2.91, 18.703], [2.187, 4.23, 23.517], [0.947, 9.517, 21.907], [8.688, 7.728, 25.105], [9.837, 2.477, 25.526], [10.157, 0.728, 23.711], [9.044, 6.752, 20.614], [6.968, 9.896, 16.515], [4.584, 2.476, 25.53], [0.911, 0.743, 19.966], [4.078, 8.245, 18.431], [2.395, 0.87, 21.423], [7.394, 5.98, 25.478], [1.061, 7.988, 19.83], [8.833, 2.285, 21.494], [2.186, 7.728, 23.521], [0.774, 9.479, 24.001], [8.689, 0.728, 25.106], [3.475, 2.567, 21.316], [3.966, 7.117, 15.618], [5.078, 6.583, 13.035], [7.689, 3.426, 18.089], [10.45, 7.166, 15.06], [9.885, 5.923, 17.725], [1.467, 4.691, 16.04], [6.655, 6.986, 15.367], [5.332, 9.18, 14.357], [9.295, 4.472, 14.903], [0.51, 4.294, 20.103], [7.056, 1.9, 17.722], [9.408, 3.162, 18.256], [1.139, 4.536, 13.396], [5.146, 5.738, 18.292], [3.734, 2.055, 18.621], [3.471, 9.642, 21.584], [5.252, 7.48, 14.611], [8.443, 1.373, 15.139], [0.505, 7.653, 13.472], [3.588, 0.5, 19.531], [0.821, 2.372, 14.833], [5.578, 1.91, 14.977], [10.407, 5.635, 15.992], [9.55, 2.594, 14.548], [7.309, 4.451, 16.837], [9.848, 4.804, 13.134], [3.891, 6.582, 19.0]]}, "structure_after_r2SCAN": {"cell_angstrom": [10.5, 10.5, 31.0], "elements": "Si O O O O O O O O O Si O Si O O Si Si Si O O O O Si O O O O O Si O O Si O O O Si Si O O O O O O O O Si O Si O O Si Si Si O Si Si Si Si O O Si O O Si O O O Si O O Si O O O Hf Hf Hf O O Hf Hf O O O O Hf O O O Hf O O Hf O O O Hf O O Hf Hf Hf O Hf O O O O Hf O Hf O O O Hf Hf O O O O Hf O Hf O Hf O O O O Hf O O O O O O O Hf O O O O Hf Hf O O O Tc O O O O O O O O O O O Tc O Tc O Ga O O O Ga Ga O Ga Tc", "tags": "1011111110001011000010010010010011111100010010001011111110001100110001112112111111112222111212121212212112212222211121222121221212221121112112221111111111111111111111111111", "positions_angstrom": [[5.75, 5.252, 12.42], [1.604, 3.578, 8.88], [8.831, 1.697, 9.991], [10.289, 3.621, 10.778], [7.318, 5.602, 12.289], [8.093, 9.761, 10.168], [7.117, 0.163, 12.662], [5.239, 4.943, 10.922], [5.57, 9.47, 10.856], [5.848, 6.997, 9.243], [1.526, 3.075, 7.347], [8.261, 9.441, 5.616], [9.44, 2.347, 11.338], [1.726, 1.472, 7.282], [9.662, 6.464, 12.324], [2.105, 6.785, 11.038], [8.939, 3.014, 6.262], [4.393, 4.19, 7.289], [9.164, 0.213, 7.739], [5.529, 4.785, 6.231], [4.006, 1.088, 10.475], [5.599, 0.946, 6.445], [9.341, 0.075, 6.121], [0.044, 9.312, 13.023], [7.541, 5.536, 7.8], [2.897, 3.779, 6.684], [4.192, 1.972, 12.806], [0.413, 10.182, 5.86], [8.28, 0.438, 9.06], [1.99, 7.3, 12.541], [4.138, 5.215, 8.522], [7.196, 8.347, 6.248], [1.76, 5.249, 10.844], [7.531, 8.171, 12.1], [0.531, 10.105, 10.472], [0.635, 10.433, 12.08], [1.503, 9.106, 9.667], [5.457, 4.132, 13.501], [1.435, 9.415, 8.1], [3.192, 10.084, 6.211], [8.231, 4.339, 5.559], [10.216, 1.252, 12.216], [5.116, 2.912, 7.985], [6.744, 0.899, 8.774], [8.342, 6.707, 10.032], [7.1, 5.345, 6.241], [7.702, 2.66, 7.286], [7.386, 6.855, 8.744], [2.978, 9.28, 10.279], [7.171, 6.848, 5.56], [1.358, 3.792, 10.439], [4.703, 5.996, 9.792], [3.108, 1.519, 11.74], [8.744, 3.141, 12.618], [4.339, 10.083, 10.024], [8.218, 6.8, 11.644], [7.078, 9.603, 11.454], [1.708, 10.411, 6.843], [7.702, 8.119, 7.778], [9.097, 1.572, 5.47], [4.526, 2.909, 14.053], [3.175, 3.484, 14.706], [4.488, 10.1, 8.44], [6.295, 1.896, 7.583], [1.124, 7.575, 9.991], [2.176, 0.366, 12.39], [5.653, 8.899, 6.266], [4.717, 10.113, 6.831], [10.487, 3.394, 6.773], [2.184, 2.73, 11.281], [1.545, 3.736, 14.729], [3.63, 6.902, 10.512], [3.908, 5.918, 25.274], [5.567, 5.839, 21.516], [4.326, 9.329, 19.935], [5.347, 9.422, 23.748], [1.462, 4.142, 21.132], [5.972, 8.157, 19.313], [3.401, 1.424, 16.672], [6.867, 0.717, 21.087], [1.613, 7.902, 21.265], [8.286, 0.554, 19.179], [5.505, 2.324, 21.568], [3.427, 7.368, 20.429], [1.467, 5.92, 25.223], [0.097, 2.421, 23.742], [9.159, 9.42, 25.274], [4.232, 0.671, 23.456], [0.726, 6.03, 21.545], [9.553, 2.287, 19.801], [5.466, 9.354, 21.626], [9.481, 7.671, 23.46], [9.582, 9.509, 19.912], [4.234, 7.669, 23.461], [5.704, 0.236, 19.424], [9.483, 4.171, 23.458], [7.069, 9.637, 18.16], [1.467, 2.421, 25.216], [3.121, 4.965, 20.198], [8.013, 4.169, 24.851], [5.35, 2.42, 23.752], [6.68, 0.482, 14.626], [9.159, 5.92, 25.274], [6.803, 7.532, 21.093], [6.47, 4.193, 19.344], [4.233, 4.169, 23.46], [1.508, 0.668, 23.26], [8.681, 8.56, 18.432], [0.098, 5.921, 23.748], [1.467, 9.424, 25.221], [2.76, 4.168, 24.848], [6.718, 2.423, 25.23], [6.761, 4.166, 23.267], [1.655, 6.01, 18.297], [4.92, 4.025, 20.709], [-0.61, 6.18, 19.279], [6.76, 0.676, 23.267], [0.336, 2.406, 21.595], [6.76, 7.67, 23.266], [3.908, 9.419, 25.272], [2.761, 0.668, 24.846], [7.979, 9.38, 21.146], [5.347, 5.919, 23.75], [4.292, 3.019, 18.801], [2.762, 7.669, 24.849], [6.717, 9.424, 25.221], [1.567, 2.669, 18.27], [1.51, 4.172, 23.262], [0.301, 9.451, 21.672], [8.012, 7.67, 24.85], [9.161, 2.419, 25.271], [9.481, 0.67, 23.456], [8.365, 6.583, 20.47], [6.644, 9.88, 16.323], [3.908, 2.418, 25.274], [0.323, 0.677, 19.724], [3.434, 8.161, 18.163], [1.781, 0.852, 21.177], [6.718, 5.921, 25.223], [0.464, 7.941, 19.62], [8.183, 2.195, 21.12], [1.51, 7.67, 23.266], [0.098, 9.42, 23.746], [8.013, 0.67, 24.85], [2.835, 2.569, 21.079], [3.299, 7.466, 15.195], [4.981, 6.621, 12.984], [7.066, 3.493, 17.801], [10.39, 7.145, 15.058], [9.359, 5.799, 17.53], [1.257, 4.635, 16.042], [5.942, 7.148, 15.58], [5.093, 9.303, 14.118], [9.134, 4.425, 14.802], [-0.1, 4.224, 19.83], [6.331, 2.022, 17.52], [8.766, 3.108, 18.015], [1.03, 4.512, 13.381], [4.385, 5.624, 17.926], [3.08, 1.927, 18.218], [2.823, 9.609, 21.318], [4.794, 7.643, 14.476], [8.292, 1.369, 15.138], [0.457, 7.612, 13.464], [2.994, 0.459, 19.259], [0.704, 2.333, 14.802], [5.46, 1.982, 14.974], [10.186, 5.578, 15.903], [9.429, 2.55, 14.504], [6.772, 4.467, 16.488], [9.747, 4.745, 13.046], [3.218, 6.508, 18.726]]}, "run_times": ["melt and quench of 2 cells with the learned potential PET-MAD, 64 runs (172 atoms): 3,094 to 6,171 s each on 4 vCPUs (AMD EPYC, Intel Xeon).", "r²SCAN relaxation, 128 runs (172 atoms): 133 to 1,219 s each on 16 vCPUs (AMD EPYC, Intel Xeon).", "HSE06 single point, 4 runs (172 atoms): 680 to 1,584 s each on 16 vCPUs (AMD EPYC, Intel Xeon)."]}